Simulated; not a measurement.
{"formula": "Sr3Mg2Pd4", "space_group": "C2/m", "property": "orbital make-up of the electronic states", "method": {"name": "r²SCAN, with Löwdin's projections of the states", "program": "our DFT code", "known_error": "In our tests on 61 crystals, our DFT code and VASP agreed within 0.05 eV on a centre and 1 point on a share nine times in ten, but another choice of orbitals often changes a share by 10 to 60% of itself, and typically moves a centre by 0.1 eV, or by 0.3 for an early metal's d and 0.7 for a metal's p."}, "notes": ["Our DFT code projects the states on free atoms' orbitals, made orthogonal by Löwdin's method, and our own script averages over energy, so counts and shares are approximate.", "A shell's centre is the mean energy of the middle 80% of its filled states, over all its element's atoms, and its marks are the means around their 10% and 90% points. Its count includes its share of the bonds, so a formally empty shell has one too.", "Energies are from the Fermi level, and states are counted down to −12 eV. A shell may have gaps between its marks, so its centre is a mean and needn't be a level. Weight in a distant band can pull a mark far out, and the centre too.", "Densities of states are of both spins, and are converged to about 5%, except beside narrow peaks and in dips. Those at the Fermi level are averaged over about 0.1 eV, so beside a steep edge they take in its tail.", "The empty d shell of Sr is projected on for the shares, and not for the counts.", "The d shell of Sr is wide enough to take in part of the neighbours' states, so its weight at the Fermi level can be too high."], "caution": "Some of these results are doubtful; see the notes after them.", "values": {"filled_shells": {"Pd 4d": {"electrons_per_atom": 9.7, "centre_eV": -2.81, "lower_mark_eV": -3.8, "upper_mark_eV": -1.9}}, "states_at_the_fermi_level_per_eV_per_atom": 0.46, "mean_states_per_eV_per_atom_in_ranges_from_the_fermi_level": {"−1.5 to 0 eV": 0.34, "−0.3 to 0 eV": 0.41, "0 to 0.3 eV": 0.43, "0 to 1.5 eV": 0.54}, "shares_at_the_fermi_level_percent": {"Sr 4d": 39, "Pd 4d": 15, "the rest": 46}, "states_at_the_fermi_level_per_eV_per_atom_of_its_element": {"Sr 4d": 0.54, "Pd 4d": 0.16}}, "structure": {"cell": {"a": 11.125, "b": 4.459, "c": 9.077, "beta": 99.75}, "sites": [["Sr", "2a", 0, 0, 0], ["Sr", "4i", 0.3769, 0, 0.6171], ["Mg", "4i", 0.321, 0, 0.2106], ["Pd", "4i", 0.0896, 0, 0.6335], ["Pd", "4i", 0.2697, 0, 0.9099]], "relaxed_in": "r²SCAN", "starting_structure": "a calculated one from the Alexandria database"}, "ground_state": {"method": "r²SCAN", "program": "our DFT code", "energy_above_hull_meV_per_atom": 25, "magnetic_order": "none"}, "notes_on_the_results": {"notes": ["Within 1.5 eV of the Fermi level the density of states, per eV and atom and averaged over about 0.1 eV, is highest (0.72) at +1.30 eV. Within 1.5 eV of the Fermi level it is lowest (0.30) at −0.70 eV.", "The rest of the states lies in shells that aren't named, such as most elements' outer s, or in no orbital, as between the atoms. At the Fermi level it is so large that the named shells are a poor description. Most metals' empty p shells aren't projected on, so their neighbours' counts and shares take in part of that weight."]}, "run_times": {"this_property": ["Our DFT code, r²SCAN single point with density of states, 2 runs (9 atoms, 324 k-points, 2,048-point k-mesh for the density of states): 44 to 48 s each on 16 vCPUs (AMD EPYC).", "Of these, the runs added for the analysis of the shells (methods run: r²SCAN) used 12 vCPU-minutes.", "Of these, the runs added for the analysis of the Fermi level (methods run: r²SCAN) used 13 vCPU-minutes.", "A calculation may also rest on runs that weren't added for it."]}}